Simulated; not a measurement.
{"step": "SiI2N(CH3)2* → SiIN(CH3)2* + I*", "face": "TiSi(210)", "about": "Part of a network of reactions for the thermal atomic layer deposition of TiSi on itself. The slab was cut from the crystal at rev-vdW-DF2's lattice (a = 6.520, b = 3.632, c = 4.994 Å), and is 8.2 Å thick, with its lowest 56% of atoms held and Si outermost. In rev-vdW-DF2 it had the lowest surface energy of 38 endings of 9 low-index faces that aren't polar, each in its smallest cell, at chemical potentials midway between those of the film's equilibria with its two neighbouring solids. In rev-vdW-DF2's tests of this slab with Cl, CO and an adatom, a finer k-mesh than the energies' moved an energy of adsorption by up to 0.005 eV (0.3%), a wider cell (where the site was the same) by 0.006 eV (0.4%), and more held layers by 0.03 eV (1.6%), where the percentages are of those energies' mean size.", "method": "Plane-wave PAW DFT in our DFT code. rev-vdW-DF2 made the structures and vibrations, from starts that learned potentials proposed, and r²SCAN+rVV10, optB88-vdW and RPBE are single points on those structures. optB88-vdW is close kin to rev-vdW-DF2, so their agreement shows little, and RPBE has no dispersion, so it binds large fragments too weakly. A star marks what is adsorbed. Each fragment is alone in its cell on a clean face, where a film that grows is crowded and rough. Energies are electronic, with no zero-point energy unless they say so. The slab is Ti32Si32, with its lowest 36 atoms held, in a cell of 0.97 nm² by 27.5 Å, with a dipole correction. Its k-mesh is 2×2 shifted for structures and 3×3 shifted for energies, which are extrapolated from a Gaussian smearing of 0.2 eV. Each energy had a search for lower electronic states. rev-vdW-DF2's also tested for a magnet, and the other methods have spin only where it found one. Wavenumbers are with the slab held still, so by the reduced mass the stretch of a bond to one of its atoms is too low, by up to about half where that atom is much the lighter. Reactants and products are each at their lowest found, and apart, from runs that aren't among those timed here. Atoms count as bonded within 1.22 times the sum of their covalent radii plus 0.1 Å, and hollows of different stacking aren't told apart.", "search": "The learned potential PET-MAD began 18 scans and 40 guesses with the bonds half made, and refined the lowest, which it also tried at 24 other places. Another learned potential climbed from 32 copies of the lowest tops. DFT tried 2 of the lowest paths, and a lower one may exist. Moves between sites and conformers are taken to be faster than the step. One calculator jumped between all these structures, which is the likely cause of any warning on its trajectory's energy.", "known_errors": ["Against 15 barriers of small molecules on Ru, Rh, Ir and NiAl, derived from measurements (three are those of functionals that match molecular beams, one of them RPBE), the mean absolute error was 0.41 eV (46% of the mean size) in rev-vdW-DF2, 0.50 (55%) in r²SCAN+rVV10, 0.35 (39%) in optB88-vdW and 0.16 (18%) in RPBE. On average rev-vdW-DF2 put the 7 from the gas 0.56 eV (77%) too low, the 5 splittings on the surface 0.29 eV (31%) too low and the 3 recombinations 0.28 eV (22%) too high. In rev-vdW-DF2, 29 differences between them of over 0.2 eV (0.87 on average) were 58% off, and 86% had the right sign. So rev-vdW-DF2 missed our pass mark (0.2 eV and 25%, with differences under 50% off and 85% right in sign). RPBE met it. Trends between faces are barely tested. No measured case had a halogen, a precursor or a large ligand, or was on Mo or a silicide.", "A random 162 steps were searched again on PET-MAD alone, about three times as hard and from another seed. In rev-vdW-DF2 its top was over 0.1 eV lower (about 14% of a typical barrier) in 24, and that much higher in 11. Only 10 of the lower ones were converged saddles that lead to the products, and those were at most 0.5 eV lower.", "As a test of the program alone, VASP made r²SCAN+rVV10 single points on the same structures for 1099 steps of smaller fragments without spin. Its barriers differed from our DFT code's by a mean 0.004 eV (0.6% of their mean size), and by at most 0.03."], "outcome": "The top is a saddle that was converged on DFT's forces, with a negative curvature along its mode. DFT relaxations from its two sides gave the structures before and after it. Those could stop at 0.05 eV/Å, so either may be a shelf and no true minimum.", "top_above_the_reactants_eV": {"rev-vdW-DF2": 0.06, "r²SCAN+rVV10": 0.04, "optB88-vdW": 0.06, "RPBE": 0.09, "range": "0.05 eV, of values near zero (0.02 eV without RPBE)"}, "reaction_energy_eV": {"rev-vdW-DF2": -0.29, "r²SCAN+rVV10": -0.24, "optB88-vdW": -0.24, "RPBE": -0.04, "range": "0.25 eV, 123% of their mean size (0.05 eV without RPBE)", "signs": "agree"}, "rates": {"about": "By transition-state theory, at kT/h over the highest in free energy of the top and the two sides, with no tunnelling, diffusion or count of equivalent paths. Where two fragments meet, a constant is per site, and is to be multiplied by both coverages. The adsorbate's atoms vibrate harmonically on a rigid slab, with imaginary modes and those under 50 cm⁻¹ raised to that, which understates the entropy of what is loosely bound.", "°C": [200, 300, 400], "forward": {"rev-vdW-DF2_zero_point_change_to_the_top_eV": -0.01, "rev-vdW-DF2_prefactor_over_the_top_at_300_°C_per_s": "1.7e+12", "log10_rate_constant_per_s": {"rev-vdW-DF2": [11.7, 11.8, 11.9], "r²SCAN+rVV10": [11.9, 11.9, 12.0], "optB88-vdW": [11.7, 11.8, 11.9], "RPBE": [11.3, 11.5, 11.6], "range": [0.6, 0.4, 0.4], "range_without_RPBE": [0.2, 0.1, 0.1]}}, "backward": {"rev-vdW-DF2_zero_point_change_to_the_top_eV": -0.03, "rev-vdW-DF2_prefactor_over_the_top_at_300_°C_per_s": "8.3e+12", "log10_rate_constant_per_s": {"rev-vdW-DF2": [9.6, 10.2, 10.6], "r²SCAN+rVV10": [10.2, 10.7, 11.1], "optB88-vdW": [10.1, 10.6, 11.0], "RPBE": [11.8, 12.0, 12.2], "range": [2.2, 1.8, 1.6], "range_without_RPBE": [0.6, 0.5, 0.5]}}}, "in_rev-vdW-DF2": {"apart": {"SiI2N(CH3)2*": "Si to 1 Ti; I to 1 Ti (×2)", "SiIN(CH3)2*": "N to 1 Ti; Si to 1 Si and 2 Ti; I to 1 Ti", "I*": "I to 2 Ti"}, "along_the_path": {"before": {"eV_against_the_top_on_the_structures_mesh": -0.06, "parting_Si10–I12_Å": 2.74, "bonded": "Si to 1 Ti; I to 1 Ti (×2)"}, "top": {"eV_against_the_top_on_the_structures_mesh": 0.0, "parting_Si10–I12_Å": 3.37, "bonded": "Si to 1 Si and 1 Ti; I to 1 Ti (×2)"}, "after": {"eV_against_the_top_on_the_structures_mesh": 0.0, "parting_Si10–I12_Å": 3.64, "bonded": "Si to 1 Si and 1 Ti; I to 1 Ti (×2)"}}, "at_the_top": {"bonds_to_the_slab_Å": {"Si10–Ti(s)": [2.46], "Si10–Si(s)": [2.65], "I11–Ti(s)": [2.89], "I12–Ti(s)": [2.73]}, "own_bonds_Å": {"C1–N5": 1.45, "N5–C6": 1.46, "N5–Si10": 1.73, "Si10–I11": 2.7}, "bader_charge_e": -0.72, "bader_charges_e": {"C1": 0.3, "N5": -1.44, "C6": 0.35, "Si10": 0.96, "I11": -0.44, "I12": -0.51}, "work_function_eV": {"clean": 4.59, "with_it": 4.31}, "d_band_centre_of_the_bonded_atoms_when_clean_eV": 1.03, "largest_move_of_a_slab_atom_Å": 0.25, "wavenumbers_cm-1": "19i 33 40 44 55 85 90 101 112 123 149 171 226 260 290 346 411 654 944 1025 1076 1113 1156 1229 1344 1406 1419 1433 1452 1462 2715 2842 2900 2953 2967 3032", "structure_Å": "C1 0.00 0.00 2.48; H2 0.70 -0.84 2.29; H3 -0.05 0.69 1.59; H4 0.44 0.63 3.27; N5 -1.33 -0.45 2.85; C6 -1.53 -0.67 4.27; H7 -2.58 -0.90 4.48; H8 -1.26 0.24 4.83; H9 -0.91 -1.51 4.64; Si10 -2.43 -0.88 1.58; I11 -3.41 -3.20 2.57; I12 -5.39 0.43 2.54; Ti(s) -2.60 -0.45 -0.83; Si(s) -1.00 -2.38 -0.08; Ti(s) -3.22 -3.60 -0.28; Ti(s) -5.48 0.82 -0.16"}}, "run_times": ["a search for a fragment's poses with the learned potential PET-MAD (76 atoms): 677 s on 16 vCPUs (Intel Xeon).", "a search for a step's saddles with the learned potential PET-MAD (76 atoms): 715 s on 16 vCPUs (AMD EPYC).", "rev-vdW-DF2 search for a saddle and its ends in our DFT code, with the learned potential PET-MAD choosing the steps, 2 runs (76 atoms): 404 to 630 s each on 16 vCPUs (Intel Xeon).", "rev-vdW-DF2 relaxation of a slab in our DFT code (64 atoms): 52 s on 16 vCPUs (Intel Xeon).", "rev-vdW-DF2 single point on a slab in our DFT code, with a search for lower electronic states, 3 runs (64 to 76 atoms): 33 to 577 s each on 16 vCPUs (AMD EPYC, Intel Xeon).", "r²SCAN+rVV10 single point on a slab in our DFT code, with a search for lower electronic states, 2 runs (64 to 76 atoms): 89 to 139 s each on 16 vCPUs (AMD EPYC).", "optB88-vdW single point on a slab in our DFT code, with a search for lower electronic states, 2 runs (64 to 76 atoms): 43 to 117 s each on 16 vCPUs (Intel Xeon).", "RPBE single point on a slab in our DFT code, with a search for lower electronic states, 2 runs (64 to 76 atoms): 33 to 36 s each on 16 vCPUs (AMD EPYC).", "searches for saddles and their ends with a learned potential, and not DFT (76 atoms): 7 s on one shared H100.", "rev-vdW-DF2 force constants of an adsorbate by finite differences in our DFT code, 2 runs (76 atoms): 373 to 479 s each on 16 vCPUs (AMD EPYC)."]}